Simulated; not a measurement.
{"formula": "C18H16N4O", "space_group": "C2/c", "property": "refractive index and optical absorption", "method": {"name": "r²SCAN+rVV10 by independent particles, moved to HSE06's gap, without excitons, local fields, phonons or spin–orbit coupling", "program": "dft", "known_error": "In our tests on three crystals of molecules or rare-gas atoms the refractive index was 6 to 9% too high, partly because their relaxed cells are denser than the measured ones."}, "notes": ["Local fields, which are strong in a molecule or a molecular ion, would lower the index most along its bonds, and can halve the birefringence, though they hardly changed a carbonate's.", "The onsets rest on HSE06's gap, which is too narrow in such crystals, and leave out excitons, which lower a real edge and so take back much of that error, or reverse it. In our two tests, that gap lay 0.3 and 0.4 eV above the measured edge of absorption.", "Coordinates of k are in the reciprocal axes of the conventional cell.", "The remaining notes are on the crystal's structure and ground state.", "In a crystal of molecules, the gap in r²SCAN+rVV10 was typically 35 to 45% narrower than by G₀W₀ in our tests."], "structure": {"cell": {"a": 20.37, "b": 9.306, "c": 8.223, "beta": 112.88}, "sites": [["C", "8f", 0.078, 0.1171, 0.0875], ["C", "8f", 0.0781, 0.3017, 0.9299], ["C", "8f", 0.1201, 0.0814, 0.9989], ["C", "8f", 0.1289, 0.2991, 0.6339], ["C", "8f", 0.1571, 0.215, 0.7854], ["C", "8f", 0.1655, 0.3123, 0.5235], ["C", "8f", 0.2222, 0.1458, 0.8256], ["C", "8f", 0.231, 0.2436, 0.5602], ["C", "8f", 0.2416, 0.3392, 0.2852], ["H", "8f", 0.0157, 0.3565, 0.1759], ["H", "8f", 0.0637, 0.0522, 0.1774], ["H", "8f", 0.0672, 0.4063, 0.8672], ["H", "8f", 0.0772, 0.3494, 0.5978], ["H", "8f", 0.1482, -0.0154, 0.9945], ["H", "8f", 0.1402, 0.3746, 0.4042], ["H", "8f", 0.191, 0.3943, 0.2486], ["H", "8f", 0.2448, 0.0811, 0.9441], ["O", "4e", 0, 0.4196, 0.25], ["N", "8f", 0.0525, 0.2546, 0.0444], ["N", "8f", 0.1197, 0.1998, 0.8974]], "relaxed_in": "r²SCAN+rVV10", "starting_structure": "a measured one from the Crystallography Open Database"}, "values": {"refractive_index_at_long_wavelengths": 1.86, "electronic_permittivity": 3.46, "refractive_index_at_589_nm": 1.95, "refractive_index_at_589_nm_by_polarisation": {"at 54° from a": 1.71, "along b": 1.76, "at 31° from c": 2.31}, "birefringence_at_long_wavelengths": 0.475, "birefringence_at_589_nm": 0.6, "abbe_number": 12, "onset_of_direct_absorption_at_1_per_μm_eV": 3.8, "onset_above_band_gap_eV": 0.07, "onset_of_direct_absorption_at_10_per_μm_eV": 3.8, "direct_absorption_at_589_nm_per_μm": 0, "efficiency_of_an_ideal_solar_cell_0.5_μm_thick_by_direct_absorption_percent": 0.3}, "ground_state": {"method": "r²SCAN+rVV10", "program": "dft", "energy_above_hull_meV_per_atom": 193, "magnetic_order": "none"}, "notes_on_the_results": {"notes": ["Every transition is moved up by 0.68 eV, which makes the least direct gap 3.80 eV, as in HSE06. The band gap in HSE06 is 3.73 eV, and without phonons nothing is absorbed between the two.", "The transition across r²SCAN+rVV10's least direct gap, at a point near k = (1, 0.2, 0), is allowed: its Kane energy 2|p|²/m is 1.71 eV, as a mean over polarisations.", "Some polarisation reaches 1 per μm at 3.80 eV, and at 4.38 eV all of them do, a spread of 0.58 eV. The first polarisation lies at 32° from c and the last at 53° from a, 88° apart.", "Up to 11 eV, the mean ε₂, smoothed by 0.1 eV, has 6 peaks, of which the lowest in energy and the most prominent are 8.5 at 3.9 eV, 3.4 at 5.6 eV, 3.4 at 6.4 eV and 2.3 at 7.2 eV.", "The remaining notes are on the crystal's structure and ground state.", "Its volume ends 7% smaller than in the measured structure from which it began. The calculation leaves out thermal and zero-point expansion."]}, "run_times": {"this_property": ["HSE06 single point with band energies (78 atoms, 9 k-points, bands at 9 k-points): 46 s on 16 vCPUs (AMD EPYC).", "r²SCAN+rVV10 single point with independent-particle optics (78 atoms, 30 k-points, 294 bands, k·p interpolation between the k-points): 57 s on 16 vCPUs (AMD EPYC).", "r²SCAN+rVV10 single point with independent-particle optics (78 atoms, 30 k-points, 1 k-point for the optics, 107 empty bands): 38 s on 16 vCPUs (AMD EPYC).", "Together these used 38 vCPU-minutes."]}}